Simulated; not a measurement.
{"reaction": "RuI3 + H2 → RuHI2 + HI", "what": "Exchange of I in ruthenium triiodide with H2, in the gas", "about": "Each species is calculated as one uncharged molecule in vacuum, in its lowest form found, whatever its form in a real solid, liquid or vapour. Molecules are chosen to fill series, and some have never been made.", "series": ["Exchange of I in MI3 with H2, in the gas", "Exchange of X in RuX3 with H2, in the gas", "Exchange of I in RuI3 with a co-reactant, in the gas"], "method": {"program": "The DFT code, in Gaussian basis sets, with all electrons and scalar relativity (X2C).", "structures": "Shapes, conformers and spins were searched with the learned potential OrbMol-v2. The lowest few of each spin were then relaxed in PBE0-D3(BJ), which also gave the harmonic vibrations. That used x2c-TZVPPall on C and H, and the energies' basis on other atoms.", "energies": "Single points on those structures, each with a search for lower electronic states, in x2c-TZVPPall (quadruple zeta from K on) with added diffuse functions, and with no counterpoise correction. Open shells are unrestricted, and so is a singlet where that lowers it. Each species has the spin that is lowest in ωB97M-V, which is the main method. ωB97M(2) is a double hybrid. Its second-order term can fail badly for a partly filled d shell, above all in the first row.", "CCSD(T)": "On restricted Hartree–Fock orbitals, in x2c-TZVPPall, plus MP2's change on going to x2c-QZVPPall with added diffuse functions. Hf to Hg instead have cc-pwCVTZ-PP and cc-pwCVQZ-PP, with core potentials. The valence is correlated, with any shells just under it, and the rest is frozen. It isn't extrapolated to a complete basis. Where CCSD(T)'s reference wasn't Hartree–Fock's lowest determinant, both runs of MP2 kept that reference, by maximum overlap. ", "thermal_terms": "An ideal gas at 1 bar, of rigid rotors with PBE0-D3(BJ)'s unscaled harmonic vibrations. The entropy of modes under about 100 cm⁻¹ is damped by Grimme's formula. Only one conformer counts, so entropies and free energies of floppy molecules are rough. All the methods share these terms, and the spin–orbit shift.", "charges_and_bond_orders": "Intrinsic charges and spin populations come from the DFT code's own form of intrinsic atomic orbitals, and bond orders are Wiberg–Mayer indices in similar orbitals.", "spin_orbit_coupling": "Its shift is that of self-consistent two-component PBE0, in a triple-zeta basis with spin–orbit core potentials on heavy atoms. A light degenerate radical has its first-order lowering instead, and a free F, Cl or Br atom has its hydride's shift plus that lowering (an atom's from the DFT code's built-in PBE atom)."}, "check_against_measurements": "This reaction counts as unchecked, as the check had too few cases like it. On 30 measured exchange enthalpies (nearly all the mean, per ligand, of replacing all of a centre's halides, methyls or hydrides with HF or water), ωB97M-V is off by a mean of 5 kJ/mol (11%), and passes the marks that were set beforehand.", "check_of_the_search": "Of 139 random reactions that were searched again, with 2.5 times the effort and other random starts, 0 of 263 species and 2 of 32 saddles came out over 4 kJ/mol lower. The largest fall in a barrier was 41 kJ/mol (13%). The reaction enthalpies moved by a mean of 0.1 kJ/mol (0.04%). That leaves out 1 whose repeat hadn't ended.", "doubts": ["Some of these results are doubtful; see the notes after them."], "products_less_reactants": {"enthalpy_at_298_K_kJ_per_mol": {"ωB97M-V": 49.3, "PBE0-D3(BJ)": 63.0, "r²SCAN-D4": 80.9, "ωB97M(2)": 73.8, "CCSD(T)": 64.2}, "agreement": "The 5 values agree on its sign. They span 32 kJ/mol, or 64% of ωB97M-V's.", "its_parts_kJ_per_mol": {"ωB97M-V electronic energy": 47.1, "spin–orbit shift": 3.4, "PBE0-D3(BJ) zero-point energy": 1.7, "heating to 298 K": -2.9}, "PBE0-D3(BJ)_entropy_at_298_K_J_per_mol_K": 27, "ωB97M-V_Gibbs_energy_at_1_bar_kJ_per_mol": {"298 K": 41, "500 K": 35, "700 K": 30}, "D3(BJ)_dispersion's_part_of_PBE0's_value_kJ_per_mol": 8.5}, "barrier": {"path": "One step, in the reactant's spin, in which one molecule of the co-reactant binds to the centre, and passes a hydrogen to the leaving ligand's donor atom. No other mechanism was searched, and one may be faster. Oxidative addition followed by reductive elimination, a common path on a centre with d electrons to spare, wasn't searched.", "no_result": "The learned potential OrbMol-v2 found a saddle point, but neither PBE0-D3(BJ) nor ωB97M-V gave one from it that joins these reactants and products. That doesn't show that there is none."}, "species": [{"species": "RuI3", "name": "ruthenium triiodide", "formula": "I3Ru", "spin": "quartet", "⟨S²⟩_in_ωB97M-V": 3.79, "spins_tried": ["doublet", "quartet", "sextet"], "electronic_energies_of_other_low_spins_over_this_one_kJ_per_mol": {"sextet": {"ωB97M-V": 27.8, "PBE0-D3(BJ)": 16.5, "r²SCAN-D4": 16.8, "ωB97M(2)": 31.2}, "doublet": {"ωB97M-V": 33.6, "PBE0-D3(BJ)": 40.6, "r²SCAN-D4": 44.0, "ωB97M(2)": 28.8}}, "starts_relaxed": {"by the learned potential": 54, "by DFT, until clearly higher": 15}, "in_PBE0-D3(BJ)": {"bonds_to_the_centre": [{"ligand": "I", "count": 2, "distances_Å": {"Ru–I": 2.523}, "bond_order": 0.92, "relaxed_force_constant_N_per_m": 178, "ligand's_intrinsic_charge_e": -0.25}, {"ligand": "I", "count": 1, "distances_Å": {"Ru–I": 2.486}, "bond_order": 1.11, "relaxed_force_constant_N_per_m": 190, "ligand's_intrinsic_charge_e": -0.09}], "angles_degrees": {"I–Ru–I": [106, 148]}, "centre's_charge_e": {"intrinsic": 0.58, "Bader": 0.64}, "centre's_intrinsic_spin_population": 2.41, "dipole_moment_D": 0.17, "highest_filled_level_eV": -7.24, "orbital_gap_eV": 2.67, "zero_point_energy_kJ_per_mol": 5.0, "entropy_at_298_K_J_per_mol_K": 402, "strongest_harmonic_infrared_bands_[cm⁻¹,km/mol]": [[250, 17], [276, 58]], "atoms_Å": "Ru 0.000 0.000 0.000; I 1.325 -0.959 -1.921; I 0.081 2.470 -0.272; I -1.372 -0.426 2.074"}}, {"species": "H2", "name": "hydrogen", "formula": "H2", "smiles": "[H][H]", "spin": "singlet"}, {"species": "RuHI2", "name": "hydridodiiodoruthenium", "formula": "HI2Ru", "spin": "quartet", "⟨S²⟩_in_ωB97M-V": 3.771, "spins_tried": ["doublet", "quartet", "sextet"], "electronic_energies_of_other_low_spins_over_this_one_kJ_per_mol": {"broken-symmetry doublet (a mixture of spins, with ⟨S²⟩ = 1.76 in ωB97M-V)": {"ωB97M-V": 53.9, "PBE0-D3(BJ)": 52.0, "r²SCAN-D4": 43.9, "ωB97M(2)": 52.6}}, "starts_relaxed": {"by the learned potential": 42, "by DFT, until clearly higher": 15}, "in_PBE0-D3(BJ)": {"bonds_to_the_centre": [{"ligand": "H", "count": 1, "distances_Å": {"Ru–H": 1.555}, "bond_order": 0.85, "relaxed_force_constant_N_per_m": 272, "ligand's_intrinsic_charge_e": -0.02}, {"ligand": "I", "count": 2, "distances_Å": {"Ru–I": 2.527}, "bond_order": 0.9, "relaxed_force_constant_N_per_m": 183, "ligand's_intrinsic_charge_e": -0.29}], "angles_degrees": {"H–Ru–I": [91], "I–Ru–I": [178]}, "centre's_charge_e": {"intrinsic": 0.6, "Bader": 0.66}, "centre's_intrinsic_spin_population": 2.56, "dipole_moment_D": 0.51, "highest_filled_level_eV": -7.38, "orbital_gap_eV": 3.34, "zero_point_energy_kJ_per_mol": 19.0, "entropy_at_298_K_J_per_mol_K": 353, "strongest_harmonic_infrared_bands_[cm⁻¹,km/mol]": [[278, 88], [499, 3], [2154, 1]], "atoms_Å": "Ru 0.000 0.000 0.000; H 0.317 0.915 -1.216; I 2.362 0.251 0.862; I -2.380 -0.301 -0.793"}}, {"species": "HI", "name": "hydrogen iodide", "formula": "HI", "smiles": "I", "spin": "singlet"}], "notes_on_the_results": {"doubts": ["The DFT code warned of RuI3 in CCSD(T) (reference not lowest), so that method's value is less sure."]}, "run_times": ["search over shapes, conformers and spins, with the learned potential OrbMol-v2, 4 runs (2 to 4 atoms): 10 to 26 s each on 4 vCPUs (AMD EPYC).", "PBE0-D3(BJ) relaxations and vibrations, in the DFT code, 4 runs (2 to 4 atoms): 3 to 12,191 s each on 4 vCPUs (AMD EPYC).", "single points in four functionals, with PBE0's charges and bond orders, in the DFT code, 7 runs (2 to 4 atoms): 8 to 741 s each on 4 vCPUs (AMD EPYC).", "PBE0 single points without and with spin–orbit coupling, in the DFT code, 4 runs (2 to 4 atoms): 3 to 111 s each on 4 vCPUs (AMD EPYC).", "CCSD(T) in a triple-zeta basis, and MP2 in a quadruple-zeta one, in the DFT code, 2 runs (4 atoms): 2,143 to 2,287 s each on 16 vCPUs (AMD EPYC, Intel Xeon).", "CCSD(T) in a triple-zeta basis, and MP2 in a quadruple-zeta one, in the DFT code, 2 runs (2 atoms): 3 s each on 4 vCPUs (AMD EPYC).", "CCSD(T) in a triple-zeta basis, and MP2 in a quadruple-zeta one, in the DFT code (4 atoms): 608 s on 8 vCPUs (AMD EPYC).", "search for the saddle point, with the learned potential OrbMol-v2 (6 atoms): 79 s on 4 vCPUs (AMD EPYC).", "PBE0-D3(BJ) saddle search and vibrations, in the DFT code (6 atoms): 1,985 s on 8 vCPUs (AMD EPYC).", "ωB97M-V saddle search, relaxations and vibrations, in the DFT code (6 atoms): 3,840 s on 8 vCPUs (AMD EPYC)."]}